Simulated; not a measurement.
{"title": "In(CH₃)₃(g) → In(CH₃)₂* + CH₃*, at the two atoms of one dimer (bare As and bare As) on GaAs(001)-β2(2×4)", "sort": "dissociative adsorption", "process": "epitaxy on GaAs from the vapour, or its doping, pretreatment or contamination", "equation": "In(CH₃)₃(g) → In(CH₃)₂* + CH₃*", "surface": "GaAs(001)-β2(2×4): two As dimers on top and one in a trench. It is clean. The site is the two atoms of one dimer (As and As), which are bare. That dimer is a top one. In the equation, * marks a group on the surface.", "molecules": ["trimethylindium"], "series": [{"series": "dissociative adsorption, as the face changes (reaction: In(CH₃)₃(g) → In(CH₃)₂* + CH₃*; crystal: GaAs; cover of the other sites: none)", "what_changes": "the face", "here": "(001)-β2(2×4), at the two atoms of one dimer (bare As and bare As)"}, {"series": "dissociative adsorption, as the reaction changes (crystal: GaAs; face: (001)-β2(2×4); cover of the other sites: none; at the two atoms of one dimer (bare As and bare As))", "what_changes": "the reaction", "here": "In(CH₃)₃(g) → In(CH₃)₂* + CH₃*"}, {"series": "dissociative adsorption, as the crystal changes (reaction: In(CH₃)₃(g) → In(CH₃)₂* + CH₃*; face: (001)-β2(2×4); cover of the other sites: none; at the two atoms of one dimer (bare As and bare As))", "what_changes": "the crystal", "here": "GaAs"}, {"series": "dissociative adsorption, as the site changes (reaction: In(CH₃)₃(g) → In(CH₃)₂* + CH₃*; crystal: GaAs; face: (001)-β2(2×4); cover of the other sites: none)", "what_changes": "the site", "here": "at the two atoms of one dimer (bare As and bare As)"}], "method": {"slab": "The slab has 7 atomic layers, and was built at the bulk's r²SCAN+rVV10 lattice constants. Its lowest two layers are held, as is the underside's ending of H on three dangling bonds in four. The top's reconstruction and cover were chosen, and weren't tested against others. For this record DFT relaxed all but the 56 held atoms of the slab's 124 (Ga₄₄As₅₆H₂₄), in a periodic cell of 15.97 by 15.97 Å at 90° (2.55 nm²) that is 27.5 Å high.", "dft": "Plane-wave PAW DFT in our DFT code, with a cutoff of 510 eV (around which the plane waves fade out), the single k-point (0.25, 0.25), Gaussian smearing of 0.02 eV and a dipole correction. Each gas is one molecule in a box, at the same cutoff. Structures were converged on r²SCAN+rVV10's own forces, to 0.03 eV/Å unless a doubt says otherwise, by our optimiser, in which a learned potential only chooses the next point. Each energy is then a single point with a search for lower electronic states, magnetic ones included. The values in HSE06-D3(BJ), rev-vdW-DF2 and RPBE are such single points on r²SCAN+rVV10's structures, and not those methods' own minima or saddles. RPBE has no dispersion term, so can put a state that dispersion binds, as it does a large adsorbed molecule, far too high.", "search": "Paths were searched with the potential PET-MAD (PET-MAD-S 1.6, learned from r²SCAN without spin), with D3(BJ) added. From 2 choices of reacting atoms it relaxed 112 poses with the bonds half made, tried to climb from 16 of them to saddles, and drove the bonds from 10 other starts, and found 7 paths, repeats included. 5 of the lowest paths were then tried in DFT. The record gives one that runs downhill from the gas if there is one, and otherwise the lowest, preferring those without side reactions. Each saddle has a negative curvature in DFT, and was followed down on both sides. A lower path, or another reaction altogether, may exist. Any barrier between the gas and the path's start wasn't searched for in DFT.", "zero_point_terms": "They are harmonic, from the vibrations of 19 atoms at and around the reacting bonds, with all the others held. Each is for r²SCAN+rVV10's own states, and needn't suit a method whose value is between others.", "warnings": "The optimiser's points go through the program's interface for dynamics, which can warn of a trajectory's energy whenever the search jumps to an unrelated structure. A real change of electronic state at a given structure shows against its single point, and is then listed as a doubt."}, "known_errors": ["This sort of step missed our check against measurements. Against 3 measured activation energies of hydrides' and HCl's sticking on Si(001) and Ge(001), with zero-point terms added and the lowest of our mechanisms for each, r²SCAN+rVV10 was off by 0.33 eV on average (98% of their mean size), and too low in each. On the same structures the error was 0.26 eV (77%) in HSE06-D3(BJ), 0.21 eV (62%) in rev-vdW-DF2, 0.19 eV (57%) in RPBE. An apparent activation energy of sticking is only a rough measure of the saddle's energy from the gas.", "In 94 random steps of this kind, a second search with two to four times the tries found a path more than 0.1 eV lower, or one with no barrier, in 6, where barriers averaged 1.0 eV. Six slower ones hadn't ended, and neither search can find a mechanism that wasn't among its routes.", "On our structures, mostly of non-metals, VASP's single points repeated 133 of r²SCAN+rVV10's barriers to 0.008 eV on average (1% of their mean size), and 159 reaction energies to 0.012 eV (1%). A finer k-mesh moved such values by under 0.01 eV on average (under 1%), and by 0.17 eV at most.", "Energies are electronic ones, extrapolated to no smearing, with no zero-point, thermal or entropy terms and no spin–orbit coupling. They hold for this slab and coverage, and the slab's size wasn't varied for this case."], "reacting_bonds": {"site_and_mechanism": "In(CH₃)₂ goes to a surface As atom and CH₃ to the other", "bonds_to_form": ["In125–As6", "C126–As4"], "bonds_to_break": ["In125–C126"], "bonds_free_to_break_or_stay": ["As4–As6"]}, "outcome": "One saddle was found on the path.", "values": [{"quantity": "barrier", "definition": "The energy of the saddle less that of the adsorbed complex. The path itself starts 0.04 eV above the latter, and no barrier between those two was calculated.", "eV": {"r²SCAN+rVV10": 1.14, "HSE06-D3(BJ)": 1.25, "rev-vdW-DF2": 1.12, "RPBE": 1.22}, "agreement": "The slab's 3 methods with dispersion span 0.13 eV, or 11% of r²SCAN+rVV10's value.", "zero_point_term_to_add_eV": {"r²SCAN+rVV10": 0.01}}, {"quantity": "saddle's energy from the gas", "definition": "The energy of the saddle less that of the reactants apart. It's negative where the saddle lies below the gas's level.", "eV": {"r²SCAN+rVV10": 0.43, "HSE06-D3(BJ)": 0.39, "rev-vdW-DF2": 0.54, "RPBE": 1.42}, "agreement": "The slab's 3 methods with dispersion agree on the sign, and span 0.15 eV, or 35% of r²SCAN+rVV10's value. RPBE, without dispersion, has the same sign as r²SCAN+rVV10.", "zero_point_term_to_add_eV": {"r²SCAN+rVV10": 0.04}}, {"quantity": "reverse barrier", "definition": "The energy of the saddle less that of the path's end.", "eV": {"r²SCAN+rVV10": 1.98, "HSE06-D3(BJ)": 2.13, "rev-vdW-DF2": 1.78, "RPBE": 1.8}, "agreement": "The slab's 3 methods with dispersion span 0.35 eV, or 18% of r²SCAN+rVV10's value.", "zero_point_term_to_add_eV": {"r²SCAN+rVV10": -0.05}}, {"quantity": "largest rise", "definition": "Each method's own largest rise from one state to a later one, between the reactants and the products, among the states that it calculated. In r²SCAN+rVV10 it's from the adsorbed complex to the saddle.", "eV": {"r²SCAN+rVV10": 1.14, "HSE06-D3(BJ)": 1.25, "rev-vdW-DF2": 1.12, "RPBE": 1.42}, "agreement": "The slab's 3 methods with dispersion span 0.13 eV, or 11% of r²SCAN+rVV10's value.", "zero_point_term_to_add_eV": {"r²SCAN+rVV10": 0.01}}, {"quantity": "adsorption energy", "definition": "The energy of the adsorbed complex less that of the reactants apart. It's negative where the gas binds, before it reacts. Only places near the reacting sites were searched.", "eV": {"r²SCAN+rVV10": -0.71, "HSE06-D3(BJ)": -0.86, "rev-vdW-DF2": -0.58, "RPBE": 0.21}, "agreement": "The slab's 3 methods with dispersion agree on the sign, and span 0.28 eV, or 39% of r²SCAN+rVV10's value. RPBE, without dispersion, has the opposite sign to r²SCAN+rVV10.", "zero_point_term_to_add_eV": {"r²SCAN+rVV10": 0.03}}, {"quantity": "reaction energy", "definition": "The energy of the path's end less that of the reactants apart. It's negative where the step releases energy. The product is the minimum in which this path ends, and may not be the lowest.", "eV": {"r²SCAN+rVV10": -1.55, "HSE06-D3(BJ)": -1.75, "rev-vdW-DF2": -1.24, "RPBE": -0.37}, "agreement": "The slab's 3 methods with dispersion agree on the sign, and span 0.51 eV, or 33% of r²SCAN+rVV10's value. RPBE, without dispersion, has the same sign as r²SCAN+rVV10.", "zero_point_term_to_add_eV": {"r²SCAN+rVV10": 0.08}}], "rate_constants": {"about": "log₁₀ of rates in s⁻¹ over one saddle at one site, by harmonic transition-state theory. Each takes its method's energies, and r²SCAN+rVV10's quantum vibrations of the atoms that the zero-point terms cover, with those under 50 cm⁻¹ raised to that. The spread is that of the methods with dispersion. It isn't the whole error, since tunnelling, other paths, anharmonic motion and the other atoms' entropy are left out. None is given where a barrier is too low for the theory, or from a molecule that the method binds by under 3kT. They haven't been checked against measurements, and aren't rates of growth or etching.", "tables": [{"of": "From the gas over the saddle. It's for a free site and an ideal gas at 1 Torr, and holds while adsorbed molecules mostly desorb again. None is given where they would mostly fill the site.", "rates": [{"celsius": 400, "log10_per_second": {"r²SCAN+rVV10": -3.2, "HSE06-D3(BJ)": -2.9, "rev-vdW-DF2": -4.0, "RPBE": -10.6}, "spread_in_decades": 1.1}, {"celsius": 550, "log10_per_second": {"r²SCAN+rVV10": -2.4, "HSE06-D3(BJ)": -2.2, "rev-vdW-DF2": -3.1, "RPBE": -8.5}, "spread_in_decades": 0.9}, {"celsius": 700, "log10_per_second": {"r²SCAN+rVV10": -1.9, "HSE06-D3(BJ)": -1.6, "rev-vdW-DF2": -2.4, "RPBE": -7.0}, "spread_in_decades": 0.8}]}, {"of": "From the adsorbed complex over the saddle. The molecule can desorb instead, so this doesn't rank gases by how readily they react.", "rates": [{"celsius": 400, "log10_per_second": {"r²SCAN+rVV10": 4.2, "HSE06-D3(BJ)": 3.4, "rev-vdW-DF2": 4.4, "RPBE": null}, "spread_in_decades": 1.0}, {"celsius": 550, "log10_per_second": {"r²SCAN+rVV10": 5.8, "HSE06-D3(BJ)": 5.1, "rev-vdW-DF2": 5.9, "RPBE": null}, "spread_in_decades": 0.8}, {"celsius": 700, "log10_per_second": {"r²SCAN+rVV10": 6.9, "HSE06-D3(BJ)": 6.3, "rev-vdW-DF2": 7.0, "RPBE": null}, "spread_in_decades": 0.7}]}, {"of": "Backwards from the path's end over the saddle.", "rates": [{"celsius": 400, "log10_per_second": {"r²SCAN+rVV10": -1.6, "HSE06-D3(BJ)": -2.7, "rev-vdW-DF2": -0.1, "RPBE": -0.2}, "spread_in_decades": 2.6}, {"celsius": 550, "log10_per_second": {"r²SCAN+rVV10": 1.1, "HSE06-D3(BJ)": 0.2, "rev-vdW-DF2": 2.3, "RPBE": 2.2}, "spread_in_decades": 2.1}, {"celsius": 700, "log10_per_second": {"r²SCAN+rVV10": 3.0, "HSE06-D3(BJ)": 2.2, "rev-vdW-DF2": 4.0, "RPBE": 3.9}, "spread_in_decades": 1.8}]}]}, "states": {"about": "All of these are r²SCAN+rVV10's, unless a key names another method. An atom's number is its place in the cell, and a bonded neighbour is any atom within about 1.3 times the sum of the covalent radii, which at a saddle can be a mere contact. Energies count from the surface before the step, with any arriving gas far away. An imaginary wavenumber is from DFT's curvature along a direction that the optimiser's model gave, so its size is a lower limit. Bader's charges are left out where their basins were doubtful, and on a slab with covalent bonds between like atoms, where their signs can mislead. Löwdin's are on another scale, and are too positive by the electrons that their orbitals miss, as their mean shows. A slab's gap and edges are those of the whole thin slab at its k-points, surface states and underside included, so they aren't the material's own. Those points omit Γ, so they can overstate even the slab's gap, and serve only to compare states. Where a molecule has no bound empty level, its LUMO is a state of its box. The dipole is the whole cell's, and is positive where its positive end is on top.", "in_order": [{"state": "the surface before the step", "is": "a minimum", "lengths_Å": {"As4–As6": 2.51}, "bonded_neighbours_Å": {"As4": "Ga14 2.39, Ga13 2.52, As6 2.51", "As6": "Ga17 2.39, Ga16 2.52, As4 2.51"}, "loewdin_charges_e": {"As4": -0.03, "As6": -0.03, "mean of all atoms": 0.03}, "gap_eV": {"r²SCAN+rVV10": 1.57, "HSE06-D3(BJ)": 2.01}, "band_edges_from_the_vacuum_eV": {"r²SCAN+rVV10": {"highest_filled": -5.35, "lowest_empty": -3.77}, "HSE06-D3(BJ)": {"highest_filled": -5.56, "lowest_empty": -3.55}}, "dipole_e_Å": -0.84}, {"state": "the arriving gas", "is": "a molecule of InC₃H₉", "lengths_Å": {"In125–C126": 2.17}, "bonded_neighbours_Å": {"In125": "C134 2.17, C130 2.17, C126 2.17", "C126": "H128 1.09, H129 1.09, H127 1.09, In125 2.17"}, "loewdin_charges_e": {"In125": 1.01, "C126": -0.81, "mean of all atoms": 0.03}, "homo_lumo_gap_eV": {"r²SCAN+rVV10": 4.76, "HSE06-D3(BJ)": 5.4}}, {"state": "the adsorbed complex", "is": "a minimum off the path, the lowest that was found with the gas whole, which may lie at another site", "energy_eV": -0.71, "lengths_Å": {"In125–C126": 2.17, "In125–As6": 2.92, "H132–Ga19": 2.97}, "bonded_neighbours_Å": {"As6": "Ga17 2.39, Ga16 2.52, As4 2.50, In125 2.92", "Ga19": "As22 2.43, As7 2.52, As8 2.52, As34 2.54", "In125": "C126 2.17, C130 2.19, C134 2.19, As6 2.92", "C126": "H129 1.09, H128 1.09, H127 1.09, In125 2.17", "H132": "C130 1.09"}, "loewdin_charges_e": {"As6": 0.0, "Ga19": 0.05, "In125": 0.81, "C126": -0.79, "H132": 0.15, "mean of all atoms": 0.03}, "gap_eV": {"r²SCAN+rVV10": 1.57, "HSE06-D3(BJ)": 2.01}, "dipole_e_Å": -1.02}, {"state": "the path's start", "is": "a minimum", "energy_eV": -0.67, "lengths_Å": {"In125–As6": 4.55, "C126–As4": 3.8, "In125–C126": 2.2, "As4–As6": 2.5}, "other_bonds_since_the_reactants": "As4–In125 formed"}, {"state": "the saddle", "is": "a saddle", "energy_eV": 0.43, "lengths_Å": {"In125–As6": 4.34, "C126–As4": 2.35, "In125–C126": 2.59, "As4–As6": 2.93}, "angles_deg": {"C126–In125–As6": 95, "As4–As6–In125": 36, "In125–C126–As4": 64, "As6–As4–C126": 164}, "imaginary_wavenumber_per_cm": 179, "bonded_neighbours_Å": {"As4": "C126 2.35, Ga14 2.41, Ga13 2.52, In125 2.62, As6 2.93", "As6": "Ga17 2.31, Ga16 2.42, As4 2.93", "In125": "C130 2.14, C134 2.14, C126 2.59, As4 2.62", "C126": "H128 1.09, H127 1.09, H129 1.10, As4 2.35, In125 2.59"}, "loewdin_charges_e": {"As4": 0.1, "As6": -0.25, "In125": 0.9, "C126": -0.69, "mean of all atoms": 0.03}, "gap_eV": {"r²SCAN+rVV10": 1.11, "HSE06-D3(BJ)": 1.49}, "dipole_e_Å": -0.15, "other_bonds_since_the_reactants": "As4–In125 formed"}, {"state": "the path's end", "is": "a minimum", "energy_eV": -1.55, "lengths_Å": {"In125–As6": 2.67, "C126–As4": 1.97, "In125–C126": 3.91, "As4–As6": 4.27}, "bonded_neighbours_Å": {"As4": "C126 1.97, Ga14 2.37, Ga13 2.47, In125 2.77", "As6": "Ga17 2.34, Ga16 2.45, In125 2.67", "In125": "C130 2.17, C134 2.17, As6 2.67, As4 2.77", "C126": "H128 1.09, H129 1.09, H127 1.09, As4 1.97"}, "loewdin_charges_e": {"As4": 0.18, "As6": -0.21, "In125": 0.65, "C126": -0.59, "mean of all atoms": 0.03}, "gap_eV": {"r²SCAN+rVV10": 1.55, "HSE06-D3(BJ)": 2.0}, "dipole_e_Å": -0.65, "other_bonds_since_the_reactants": "As4–In125 formed"}]}, "structures": {"about": "Positions in Å of the reacting groups and the atoms that hold them, with the vacuum along +z. The slab is periodic in its plane, so two bonded atoms may be printed a cell apart. The minima and saddles are r²SCAN+rVV10's.", "the path's start": "As4 8.01 6.76 15.52; As6 8.01 9.26 15.62; Ga13 6.03 6.19 14.08; Ga14 9.51 6.11 13.79; Ga16 6.06 9.79 14.10; Ga17 9.46 9.84 13.82; In125 7.36 5.50 18.09; C126 6.02 4.00 17.21; H127 4.97 4.26 17.36; H128 6.21 3.92 16.14; H129 6.20 3.02 17.65; C130 6.48 7.29 18.96; H131 6.53 7.24 20.05; H132 7.03 8.18 18.64; H133 5.44 7.40 18.66; C134 9.38 4.82 18.56; H135 9.39 4.30 19.52; H136 9.73 4.13 17.79; H137 10.07 5.66 18.62", "the saddle": "As4 7.96 6.55 15.57; As6 7.99 9.47 15.65; Ga13 5.96 6.18 14.08; Ga14 9.57 6.11 13.83; Ga16 6.11 9.86 14.17; Ga17 9.42 9.93 13.89; In125 8.34 5.90 18.08; C126 7.78 4.28 16.14; H127 6.74 4.05 16.34; H128 8.07 3.91 15.15; H129 8.43 3.74 16.85; C130 6.41 5.99 19.01; H131 6.42 5.52 19.99; H132 6.11 7.03 19.10; H133 5.70 5.48 18.36; C134 10.44 5.63 18.38; H135 10.64 5.05 19.28; H136 10.85 5.12 17.51; H137 10.92 6.61 18.48", "the path's end": "As4 7.95 6.25 15.54; As6 7.95 10.51 15.66; Ga13 5.97 6.11 14.07; Ga14 9.54 5.98 13.80; Ga16 6.08 9.90 14.20; Ga17 9.43 10.01 13.92; In125 8.33 8.40 17.25; C126 7.88 4.57 16.57; H127 7.13 4.70 17.34; H128 7.61 3.74 15.92; H129 8.85 4.37 17.03; C130 6.68 8.11 18.62; H131 6.97 7.46 19.45; H132 6.37 9.07 19.03; H133 5.82 7.67 18.11; C134 10.46 8.18 17.65; H135 10.67 7.21 18.10; H136 11.03 8.28 16.73; H137 10.79 8.96 18.34"}, "run_times": ["relaxations with the learned potential PET-MAD and D3(BJ) (124 atoms): 31 s on 8 vCPUs (AMD EPYC).", "search for the step's paths with the learned potential PET-MAD and D3(BJ) (137 atoms): 1,230 s on 16 vCPUs (AMD EPYC).", "r²SCAN+rVV10 relaxation in our DFT code, with the learned potential PET-MAD choosing the steps, 4 runs (124 to 137 atoms): 123 to 441 s each on 16 vCPUs (AMD EPYC, Intel Xeon).", "r²SCAN+rVV10 single point in our DFT code, with a search for lower electronic states, 7 runs (124 to 137 atoms): 219 to 972 s each on 16 vCPUs (AMD EPYC, Intel Xeon).", "r²SCAN+rVV10 relaxation of a molecule in our DFT code, with the learned potential PET-MAD choosing the steps (13 atoms): 17 s on 8 vCPUs (AMD EPYC).", "r²SCAN+rVV10 single point of a molecule in our DFT code, with a search for lower electronic states (13 atoms): 26 s on 8 vCPUs (AMD EPYC).", "r²SCAN+rVV10 search for saddles and their ends in our DFT code, with the learned potential PET-MAD choosing the steps (137 atoms): 2,429 s on 16 vCPUs (AMD EPYC).", "rev-vdW-DF2 single point of a molecule in our DFT code, with a search for lower electronic states (13 atoms): 21 s on 8 vCPUs (AMD EPYC).", "RPBE single point of a molecule in our DFT code, with a search for lower electronic states (13 atoms): 12 s on 8 vCPUs (AMD EPYC).", "HSE06-D3(BJ) single point of a molecule in our DFT code, with a search for lower electronic states (13 atoms): 28 s on 8 vCPUs (AMD EPYC).", "rev-vdW-DF2 single point in our DFT code, with a search for lower electronic states (124 atoms): 261 s on 16 vCPUs (AMD EPYC).", "RPBE single point in our DFT code, with a search for lower electronic states (124 atoms): 142 s on 16 vCPUs (AMD EPYC).", "a run of our DFT code that needed more memory, 2 runs (124 to 137 atoms): 432 to 998 s each on 16 vCPUs (AMD EPYC, Intel Xeon).", "HSE06-D3(BJ) single point in our DFT code, with a search for lower electronic states (124 atoms): 2,508 s on 32 vCPUs (Intel Xeon).", "rev-vdW-DF2 single points on 3 structures in our DFT code, with a search for lower electronic states (137 atoms): 1,035 s on 16 vCPUs (Intel Xeon).", "RPBE single points on 3 structures in our DFT code, with a search for lower electronic states (137 atoms): 674 s on 16 vCPUs (Intel Xeon).", "HSE06-D3(BJ) single points on 3 structures in our DFT code, with a search for lower electronic states (137 atoms): 4,900 s on 32 vCPUs (Intel Xeon).", "r²SCAN+rVV10 force constants by finite differences in our DFT code, 4 runs (124 to 137 atoms): 1,491 to 10,679 s each on 16 vCPUs (AMD EPYC, Intel Xeon).", "r²SCAN+rVV10 force constants by finite differences in our DFT code (13 atoms): 400 s on 8 vCPUs (AMD EPYC)."]}